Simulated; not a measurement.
{"material": "amorphous SiO₂/largely crystalline HfO₂ with an oxide layer of 75% Zr and 25% Pm", "family": "dipole layers between amorphous silica and largely crystalline hafnia", "design": {"dopant": "Zr", "codopant": "Pm", "share": 25}, "added_cations_1e14_per_cm2": {"Pm": 1.81, "Zr": 5.44}, "method": "Learned potentials made this structure. NEP89 quenched the two films, and PET-MAD relaxed them, and then, with every mass set to 25 u, melted the middle of the stack at 5000 K, held it at 3200 K for 4.5 ps, cooled it to 1400 K in 9 ps and then to 100 K, and relaxed it. r²SCAN in our DFT code at 500 eV (PAW, Γ point, dipole correction) then relaxed it for up to 12 steps, towards 0.12 eV/Å. Atoms tagged 0 stayed where the potentials put them, and those tagged 2 moved as one body. The undoped stacks' and crystalline oxides' values were calculated beforehand in our DFT code, with the same PAW files. A threshold shift is the vacuum step of a blank, which is the same stack with a layer of HfO₂, less this stack's. The learned potential is poor for open 4f shells, so it melted La in place of Pm, and only the DFT relaxation tells the two apart. There Pm is trivalent, with its 4f electrons held in the core, so their levels are left out of the gap.", "check_against_measurements": "This method missed its check: for six elements, differences between mean shifts were 0.32 V off, where 0.25 was allowed and predicting no change gives 0.44. That supports a large change's direction, and not its size. The other quantities are unchecked. No measured shift was compared for Pm. No measured shift was compared for Zr.", "limits": "There is no silicon channel, gate metal or fixed charge, and the layer was put at the interface by hand. The potentials have no explicit long-range electrostatics. PET-MAD's energies favour large dipoles more than r²SCAN's do, so it probably exaggerates differences between layers. The slab's free faces can set its gap. The melt's height is fixed by an assumed volume for each oxide, which the added thickness mostly repeats.", "note": "This is one small glass. Its step scatters from glass to glass by 0.6 to 1.2 V, depending on the layer, so only the mean of many is a prediction. A state's shares are as our DFT code divides it among the atoms, and another division would give other shares.", "caution": "Some of these results are doubtful; see the notes after them.", "zero_of_the_shifts": "The blank only adds HfO₂ to HfO₂, which should shift nothing, yet its vacuum step lies 0.26 ± 0.05 V from that of the stack with no layer, for an unknown cause. So the zero of these shifts is unsure by about that much, and those from the blank were mostly more negative than the measured ones. This layer's mean shift is negative from the blank and positive from the stack with no layer, so the calculation doesn't show which way it moves a threshold.", "threshold_shift_of_all_cells_V": {"mean": -0.224, "standard_error": 0.069, "cells": 126, "mean_from_the_stack_with_no_layer": 0.037}, "r2SCAN": {"vacuum_step_hafnia_less_silica_eV": -1.428, "slab_gap_eV": 4.281, "highest_filled_state_shares": {"Si": 0.0, "O": 0.95, "Hf": 0.01, "Pm": 0.01, "Zr": 0.03}, "lowest_empty_state_shares": {"Si": 0.0, "O": 0.4, "Hf": 0.42, "Pm": 0.01, "Zr": 0.17}, "threshold_shift_V": 0.036, "largest_force_left_eV_per_angstrom": 0.339, "dopants": {"Pm": {"effective_coordination_number": 4.39, "oxygen_bond_angstrom": 2.309, "share_of_its_oxygens_on_Si": 0.25, "share_of_its_oxygens_on_Hf": 0.38}, "Zr": {"effective_coordination_number": 4.89, "oxygen_bond_angstrom": 2.063, "share_of_its_oxygens_on_Si": 0.14, "share_of_its_oxygens_on_Hf": 0.5}}, "Si_O_Si_bridges": 46, "oxygens_on_one_Si": 4, "O_O_bonds": 0}, "structure_from_the_learned_potentials": {"cell_angstrom": [10.5, 10.5, 29.0], "elements": "Si O O O O O O O O O Si Si O Si O O O O O Si O O Si Si Si O O Si O O O O O Si Si Si Si O O O Si O Si O O Si O Si O O O O O O O Si Si O O Si O Si Si O O Si O O O O O Si Hf Hf O Hf Hf O O O Hf O Hf O O O O O O O O O O O Hf Hf O O O O O O O O O O O Hf O O O Hf O Hf Hf O Hf O O Hf O Hf Hf O O Hf O O Hf O O Hf Hf O Hf O O O Hf O Hf O O Hf O O Pm Zr O O O O O Pm O O Zr Zr O Zr Zr O O Zr O O O", "tags": "01001000000011111010000110011010001111010101011010101011001001100001111011121212221222222221112211222112122112121211121212221112211121211112122111111111111111111111111", "positions_angstrom": [[1.001, 0.464, 6.157], [0.702, 9.145, 9.846], [0.733, 9.462, 5.53], [10.414, 1.648, 5.815], [2.696, 8.538, 11.516], [9.079, 9.995, 8.494], [3.467, 5.588, 7.369], [7.79, 6.24, 5.169], [2.524, 7.428, 5.544], [0.857, 7.606, 7.482], [3.625, 1.691, 6.62], [9.263, 5.832, 5.751], [8.478, 0.172, 14.32], [4.024, 9.481, 11.716], [7.086, 1.458, 12.403], [9.697, 1.832, 12.567], [7.083, 6.58, 11.555], [1.061, 4.887, 7.718], [10.352, 6.892, 15.059], [0.24, 6.236, 8.111], [2.949, 3.075, 7.107], [9.174, 3.035, 7.848], [0.988, 7.881, 5.879], [7.732, 5.16, 11.147], [2.284, 3.831, 11.117], [4.939, 6.402, 5.221], [7.831, 2.153, 5.791], [0.388, 1.311, 11.634], [10.5, 6.338, 9.689], [4.55, 7.909, 7.301], [5.362, 1.95, 10.252], [6.599, 3.22, 7.848], [0.977, 0.293, 7.763], [2.572, 4.368, 7.981], [8.351, 1.546, 13.504], [0.059, 10.386, 9.026], [0.093, 6.079, 11.277], [7.4, 8.973, 10.344], [10.41, 6.859, 5.159], [5.305, 8.482, 11.958], [3.802, 6.824, 6.336], [7.893, 2.32, 10.034], [9.294, 2.764, 6.225], [7.942, 4.848, 9.561], [5.089, 1.95, 5.953], [6.337, 7.85, 10.895], [2.656, 3.979, 9.538], [7.906, 3.385, 8.826], [1.702, 1.7, 14.962], [3.947, 0.714, 7.854], [3.726, 10.425, 12.98], [9.305, 6.053, 7.376], [10.446, 1.096, 10.086], [6.349, 5.993, 7.331], [1.297, 5.058, 11.558], [6.693, 2.372, 11.14], [7.565, 9.588, 8.825], [6.233, 4.165, 5.394], [0.318, 7.564, 11.942], [6.339, 5.727, 5.724], [6.504, 0.295, 8.599], [5.004, 0.691, 9.195], [1.13, 8.885, 11.382], [2.498, 0.951, 5.709], [7.126, 8.416, 7.806], [6.422, 2.822, 6.261], [9.533, 4.225, 5.499], [9.23, 5.327, 11.852], [5.573, 7.231, 9.603], [1.583, 2.415, 11.53], [4.323, 10.143, 10.234], [5.906, 7.376, 8.036], [1.898, 2.903, 19.691], [8.9, 2.794, 19.764], [7.188, 9.404, 20.148], [8.884, 6.999, 23.412], [5.334, 8.022, 19.647], [1.88, 8.253, 21.828], [5.458, 9.507, 18.226], [1.883, 0.278, 22.023], [3.632, 9.665, 22.312], [5.382, 8.253, 21.83], [7.202, 5.443, 18.442], [0.136, 5.849, 23.836], [3.632, 3.042, 23.783], [8.883, 5.526, 22.026], [0.133, 8.289, 23.785], [5.381, 3.002, 21.827], [7.129, 3.041, 23.782], [7.132, 8.291, 23.787], [3.634, 0.602, 23.836], [3.67, 9.349, 20.132], [3.676, 4.102, 20.165], [3.756, 0.422, 16.332], [3.633, 4.414, 22.312], [0.133, 9.664, 22.314], [1.906, 4.458, 18.327], [2.263, 4.532, 14.613], [0.133, 3.04, 23.781], [7.132, 0.602, 23.841], [1.883, 3.004, 21.827], [7.113, 6.909, 19.9], [1.082, 9.307, 15.5], [3.633, 5.851, 23.839], [3.506, 6.885, 19.545], [8.882, 8.253, 21.83], [5.385, 0.278, 22.022], [0.152, 0.339, 18.582], [8.84, 4.181, 18.33], [5.382, 5.528, 22.023], [8.905, 9.437, 18.071], [7.132, 9.664, 22.316], [1.904, 9.666, 18.302], [1.884, 6.998, 23.41], [5.433, 2.761, 19.778], [8.908, 1.412, 18.193], [7.237, 0.212, 18.591], [8.882, 0.277, 22.027], [0.101, 6.862, 19.959], [5.383, 1.749, 23.41], [5.516, 6.717, 17.903], [8.882, 1.749, 23.412], [5.382, 6.999, 23.412], [7.131, 5.852, 23.836], [5.872, 1.615, 17.837], [3.704, 0.125, 18.263], [6.958, 7.912, 15.552], [0.133, 0.601, 23.837], [1.884, 1.75, 23.41], [0.138, 4.142, 20.126], [0.08, 9.42, 20.12], [1.803, 8.076, 19.63], [7.131, 4.415, 22.311], [0.184, 1.622, 20.084], [0.134, 4.414, 22.311], [3.35, 6.288, 16.548], [7.151, 4.148, 20.194], [0.849, 10.302, 12.194], [8.889, 8.003, 19.65], [1.885, 5.528, 22.02], [0.025, 5.425, 18.387], [3.629, 8.292, 23.782], [8.882, 3.003, 21.828], [3.793, 5.315, 18.215], [5.512, 4.172, 18.348], [8.198, 2.838, 14.479], [9.012, 8.848, 15.498], [4.032, 4.361, 13.795], [5.106, 5.934, 14.279], [0.141, 4.43, 16.458], [7.139, 1.584, 20.065], [8.845, 6.676, 17.99], [3.789, 3.606, 16.741], [8.897, 4.919, 15.034], [3.662, 4.009, 11.901], [3.685, 1.651, 19.57], [5.719, 3.1, 16.356], [1.806, 3.258, 16.146], [3.489, 8.385, 15.096], [5.101, 7.275, 15.697], [2.675, 10.433, 14.761], [5.122, 2.881, 14.525], [6.972, 4.712, 16.392], [1.675, 7.374, 15.783], [6.774, 3.95, 11.696], [1.516, 1.804, 17.925], [1.18, 7.152, 17.748]]}, "structure_after_r2SCAN": {"cell_angstrom": [10.5, 10.5, 29.0], "elements": "Si O O O O O O O O O Si Si O Si O O O O O Si O O Si Si Si O O Si O O O O O Si Si Si Si O O O Si O Si O O Si O Si O O O O O O O Si Si O O Si O Si Si O O Si O O O O O Si Hf Hf O Hf Hf O O O Hf O Hf O O O O O O O O O O O Hf Hf O O O O O O O O O O O Hf O O O Hf O Hf Hf O Hf O O Hf O Hf Hf O O Hf O O Hf O O Hf Hf O Hf O O O Hf O Hf O O Hf O O Pm Zr O O O O O Pm O O Zr Zr O Zr Zr O O Zr O O O", "tags": "01001000000011111010000110011010001111010101011010101011001001100001111011121212221222222221112211222112122112121211121212221112211121211112122111111111111111111111111", "positions_angstrom": [[1.001, 0.464, 6.157], [0.694, 9.143, 9.807], [0.733, 9.462, 5.53], [10.414, 1.648, 5.815], [2.716, 8.448, 11.387], [9.079, 9.995, 8.494], [3.467, 5.588, 7.369], [7.79, 6.24, 5.169], [2.524, 7.428, 5.544], [0.857, 7.606, 7.482], [3.625, 1.691, 6.62], [9.263, 5.832, 5.751], [8.786, -0.3, 13.876], [4.075, 9.361, 11.556], [7.224, 1.219, 12.25], [9.79, 1.864, 12.616], [7.192, 6.544, 11.52], [1.061, 4.887, 7.718], [10.428, 6.407, 14.594], [0.24, 6.236, 8.111], [2.949, 3.075, 7.107], [9.174, 3.035, 7.848], [0.988, 7.881, 5.879], [7.785, 5.1, 11.145], [2.361, 3.87, 11.118], [4.939, 6.402, 5.221], [7.831, 2.153, 5.791], [0.483, 1.332, 11.639], [10.497, 6.335, 9.689], [4.55, 7.909, 7.301], [5.363, 1.874, 10.288], [6.599, 3.22, 7.848], [0.977, 0.293, 7.763], [2.572, 4.368, 7.981], [8.448, 1.152, 13.363], [0.05, 10.405, 9.024], [0.138, 6.084, 11.269], [7.426, 8.952, 10.334], [10.41, 6.859, 5.159], [5.336, 8.383, 11.911], [3.802, 6.824, 6.336], [7.898, 2.282, 9.989], [9.294, 2.764, 6.225], [7.964, 4.836, 9.556], [5.089, 1.95, 5.953], [6.404, 7.791, 10.867], [2.692, 3.998, 9.534], [7.906, 3.385, 8.826], [1.857, 1.518, 14.478], [3.947, 0.714, 7.854], [3.8, 10.398, 12.717], [9.305, 6.053, 7.376], [10.47, 1.093, 10.116], [6.349, 5.993, 7.331], [1.361, 5.096, 11.552], [6.736, 2.273, 11.132], [7.565, 9.588, 8.825], [6.233, 4.165, 5.394], [0.322, 7.586, 11.908], [6.339, 5.727, 5.724], [6.504, 0.295, 8.599], [5.01, 0.662, 9.172], [1.162, 8.879, 11.319], [2.498, 0.951, 5.709], [7.126, 8.416, 7.806], [6.422, 2.822, 6.261], [9.533, 4.225, 5.499], [9.304, 5.25, 11.839], [5.612, 7.17, 9.598], [1.633, 2.464, 11.512], [4.381, 9.99, 10.085], [5.906, 7.376, 8.036], [2.253, 2.577, 19.083], [9.237, 2.428, 19.148], [7.541, 9.085, 19.497], [9.238, 6.655, 22.781], [5.675, 7.683, 19.044], [2.235, 7.909, 21.197], [5.752, 9.153, 17.62], [2.238, -0.065, 21.391], [3.987, 9.321, 21.68], [5.737, 7.909, 21.199], [7.55, 5.142, 17.832], [0.491, 5.505, 23.204], [3.987, 2.698, 23.152], [9.238, 5.183, 21.395], [0.488, 7.945, 23.153], [5.736, 2.659, 21.195], [7.484, 2.697, 23.151], [7.487, 7.948, 23.156], [3.989, 0.258, 23.205], [4.012, 9.018, 19.528], [4.061, 3.798, 19.508], [3.948, 0.092, 15.789], [3.988, 4.07, 21.68], [0.488, 9.32, 21.683], [2.273, 4.131, 17.694], [2.344, 4.704, 14.367], [0.488, 2.697, 23.15], [7.487, 0.258, 23.21], [2.238, 2.66, 21.195], [7.468, 6.581, 19.318], [1.149, 8.876, 15.043], [3.988, 5.508, 23.208], [3.846, 6.561, 18.929], [9.237, 7.91, 21.199], [5.74, -0.066, 21.391], [0.492, -0.006, 17.955], [9.162, 3.869, 17.802], [5.736, 5.184, 21.392], [9.262, 9.097, 17.43], [7.487, 9.32, 21.685], [2.246, 9.335, 17.712], [2.239, 6.655, 22.779], [5.794, 2.444, 19.122], [9.248, 1.074, 17.58], [7.558, -0.124, 17.92], [9.237, -0.067, 21.396], [0.446, 6.526, 19.382], [5.738, 1.405, 22.779], [5.874, 6.39, 17.343], [9.237, 1.406, 22.78], [5.737, 6.655, 22.781], [7.486, 5.508, 23.205], [6.15, 1.255, 17.216], [4.05, -0.193, 17.703], [7.084, 8.047, 15.235], [0.488, 0.258, 23.206], [2.239, 1.407, 22.778], [0.509, 3.8, 19.514], [0.411, 9.088, 19.49], [2.143, 7.723, 19.0], [7.486, 4.071, 21.68], [0.534, 1.28, 19.457], [0.489, 4.071, 21.68], [3.709, 6.154, 16.044], [7.447, 3.812, 19.577], [0.979, 10.309, 12.145], [9.232, 7.685, 19.042], [2.24, 5.185, 21.388], [0.352, 5.093, 17.829], [3.984, 7.948, 23.15], [9.237, 2.659, 21.196], [4.189, 4.994, 17.577], [5.901, 3.807, 17.631], [8.088, 2.202, 14.577], [9.271, 8.368, 15.085], [4.269, 4.36, 13.742], [5.487, 5.884, 13.864], [0.358, 3.965, 15.983], [7.472, 1.239, 19.413], [9.194, 6.369, 17.413], [4.156, 3.48, 15.925], [9.328, 4.362, 14.464], [3.743, 4.063, 11.869], [4.022, 1.338, 18.998], [6.312, 2.775, 15.661], [2.098, 3.014, 15.683], [3.544, 8.104, 14.467], [5.32, 7.283, 15.2], [2.668, 10.139, 14.374], [5.507, 2.804, 13.917], [7.466, 4.494, 15.752], [1.913, 6.88, 15.145], [6.91, 3.847, 11.72], [1.881, 1.497, 17.337], [1.485, 6.772, 17.141]]}, "notes_on_the_results": {"known_limit": "Where our DFT code holds a lanthanide's 4f shell in the core, it uses pslibrary's PAW files with an added f projector. That projector was set by agreement with VASP, so a repeat in VASP isn't wholly independent. "}, "run_times": ["melt and quench of 2 cells with the learned potential PET-MAD, 64 runs (167 atoms): 2,367 to 5,759 s each on 4 vCPUs (AMD EPYC, Intel Xeon).", "r²SCAN relaxation in our DFT code, 127 runs (167 atoms): 127 to 958 s each on 16 vCPUs (AMD EPYC, Intel Xeon).", "HSE06 single point in our DFT code, 4 runs (167 atoms): 510 to 1,216 s each on 16 vCPUs (AMD EPYC, Intel Xeon)."]}